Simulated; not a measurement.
{"formula": "Mg5Rh2Au", "space_group": "Pbam", "property": "relaxed structure and formation energy", "method": {"name": "r²SCAN", "program": "dft", "known_error": "On alloys and other crystals with few anions or none in our tests, it missed measured formation enthalpies by 0.05 eV per atom and volumes by 1.5% on average. Its competing phases and elements may have used any of our builds. Put on one zero, their energies agreed within 0.13 meV per atom in nine of ten, but about one magnetic run in fifty ended in another state."}, "notes": ["A learned potential took the relaxation's first steps, and DFT finished it. No distortion of lower symmetry was looked for, except any that an order of spins or orbitals brings, so the crystal may be unstable against one.", "The values with spin–orbit coupling rest on a further run, with no atom moved. All the others leave it out.", "The hull is built from a list of measured and predicted phases of these elements, in the same method. Most of those were relaxed by a learned potential and then loosely by DFT, which in a few left the potential's cell as it was.", "In our tests the cohesive energies of 22 transition metals missed by 0.4 eV per atom on average, and a compound carries its elements' errors in proportion.", "The states at the Fermi level are averaged over about 0.1 eV.", "A label such as Mg1 counts that element's sites, in the structure's order.", "The formation energy is relative to hcp Mg, fcc Rh and fcc Au.", "Our list of phases has no other structure of this formula, so none was compared."], "structure": {"cell": {"a": 5.595, "b": 10.982, "c": 4.344}, "sites": [["Mg", "2a", 0, 0, 0], ["Mg", "4g", 0.1002, 0.2621, 0], ["Mg", "4h", 0.1847, 0.6111, 0.5], ["Rh", "4h", 0.1708, 0.8624, 0.5], ["Au", "2c", 0, 0.5, 0]], "relaxed_in": "r²SCAN", "before_relaxation": {"source": "a calculated one from the Alexandria database", "space_group": "Pbam", "cell": {"a": 5.638, "b": 11.092, "c": 4.372}, "sites": [["Mg", "2a", 0, 0, 0], ["Mg", "4g", 0.0965, 0.2613, 0], ["Mg", "4h", 0.1857, 0.611, 0.5], ["Rh", "4h", 0.1703, 0.8609, 0.5], ["Au", "2c", 0, 0.5, 0]]}}, "values": {"formation_energy_eV_per_atom": -0.425, "energy_above_hull_meV_per_atom": 62, "cohesive_energy_eV_per_atom": 3.28, "band_gap_eV": 0.0, "states_at_fermi_level_per_eV_per_atom": 0.46, "unenhanced_sommerfeld_coefficient_mJ_per_K2_per_mol_of_atoms": 1.1, "density_g_per_cm3": 6.52, "volume_Å3_per_atom": 16.68, "magnetic_order": "none", "formation_energy_with_spin_orbit_eV_per_atom": -0.429, "band_gap_with_spin_orbit_eV": 0.0, "states_at_fermi_level_with_spin_orbit_per_eV_per_atom": 0.47, "dimensions_of_bonding": 3, "is_polar": false, "nearest_neighbours_Å": {"Mg–Au": 2.67, "Mg–Rh": 2.74}, "neighbours": {"Mg1": "2 Au at 2.80 Å, 4 Rh at 2.81 Å and 6 Mg (2 at 2.93 and 4 at 3.05 Å)", "Mg2": "1 Au at 2.67 Å, 4 Rh (2 at 2.75 and 2 at 2.98 Å) and 7 Mg at 2.81 to 3.03 Å", "Mg3": "2 Au at 2.70 Å, 4 Rh at 2.74 to 2.89 Å and 7 Mg at 2.99 to 3.20 Å", "Rh": "10 Mg at 2.74 to 2.98 Å and 2 Au at 3.22 Å", "Au": "8 Mg (2 at 2.67, 4 at 2.70 and 2 at 2.80 Å) and 4 Rh at 3.22 Å"}, "shortest_distances_of_other_pairs_Å": {"Rh–Rh": 3.58}, "lowest_mixture_of_other_formulas": [{"formula": "Mg2Rh", "space_group": "I4/mmm", "share_of_atoms": 0.5, "formation_energy_eV_per_atom": -0.429, "structure_is_from": "the Materials Project"}, {"formula": "Mg3Rh2Au", "space_group": "Cmmm", "share_of_atoms": 0.25, "formation_energy_eV_per_atom": -0.576, "structure_is_from": "Alexandria"}, {"formula": "Mg2Au", "space_group": "Pnma", "share_of_atoms": 0.25, "formation_energy_eV_per_atom": -0.512}], "energy_above_that_mixture_meV_per_atom": 62}, "notes_on_the_results": {"notes": ["No lower state came from starting with parallel or opposed spins."]}, "run_times": {"relaxation_and_ground_state": ["The learned potential PET-MAD, first guess at the structure, which DFT may not use (16 atoms): 12 s on 4 vCPUs (AMD EPYC).", "r²SCAN single point, 2 runs (16 atoms): 15 s (120 k-points, light settings) and 33 s (40 k-points, spin-polarised) on 4 vCPUs (Intel Xeon).", "r²SCAN single point, 9 runs: from 6 s (16 atoms, 120 k-points, spin-polarised, light settings) to 18 s (32 atoms, 60 k-points, spin-polarised, light settings) on 16 vCPUs, summing to 1.7 min.", "r²SCAN relaxation, 2 runs (16 atoms): 8 s (168 k-points, 5 steps) and 19 s (360 k-points, 4 steps) on 16 vCPUs.", "r²SCAN single point with band energies (16 atoms, 180 k-points, bands at 177 k-points): 22 s on 16 vCPUs (Intel Xeon).", "r²SCAN single point with density of states (16 atoms, 64 k-points, 512-point k-mesh for the density of states): 17 s on 16 vCPUs (Intel Xeon).", "r²SCAN+SOC single point with density of states (16 atoms, 64 k-points, 512-point k-mesh for the density of states): 61 s on 16 vCPUs (Intel Xeon).", "Together these used 65 vCPU-minutes."]}}